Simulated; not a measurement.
{"formula": "ZnS", "space_group": "P6_3mc", "property": "point defect", "of": {"defect": "P on S's site"}, "method": {"name": "r²SCAN supercell at one k-point, searched from several starting structures in PBEsol, corrected for its size, and set against HSE06's band edges, with the energies of the states that are stable or nearly so from a larger supercell of 96 atoms", "program": "VASP 6.6.1, with our DFT code for the band edges and the permittivity, and pydefect 0.10.1 for the correction", "known_error": "Twenty-four acceptors' levels were 0.26 eV from measured ones on average, and mostly too deep; formation energies were 0.5 eV off for Schottky and Frenkel pairs, nearly all in halides, and a like calculation of neutral oxygen vacancies was 0.8 eV off; those tests had no larger supercell, with which 21 acceptors' error fell from 0.22 to 0.16 eV."}, "notes": ["Charges from +3 to −1 were calculated, in a supercell of 48 atoms whose images lie 9.8 Å apart. There, at one mean-value k-point, away from Γ, VASP relaxed 25 defect structures with PBEsol, and then, with r²SCAN, the best at each charge that the defect held. A relaxation stops, often at its first step in the second functional, once it is predicted to gain under 4 meV more in the first or 8 meV in the second, and that gain is counted. One that runs out of steps may have up to 50 meV left. The size correction (after Kumagai and Oba) uses a static permittivity of 8.2 to 8.8 by axis.", "The remaining notes are on the crystal's structure and ground state.", "The gap in r²SCAN is typically 20 to 30% too narrow, by our tests."], "caution": "Some of these results are doubtful; see the notes after them.", "values": {"host_band_gap_eV": 3.44, "stable_charges": [2, 1, 0, -1], "transition_levels": [{"charges": "+2/+1", "above_valence_band_eV": 0.11, "below_conduction_band_eV": 3.33}, {"charges": "+1/0", "above_valence_band_eV": 0.25, "below_conduction_band_eV": 3.18}, {"charges": "0/-1", "above_valence_band_eV": 0.95, "below_conduction_band_eV": 2.48}], "formation_energy_with_fermi_level_at_valence_band_top_eV": {"+3": 1.72, "+2": 0.99, "+1": 1.09, "0": 1.35, "-1": 2.3}, "formation_energy_with_fermi_level_in_mid_gap_eV": 0.58, "growth_for_these_energies": {"favours_the_defect": "most", "chemical_potentials_from_elements_at_0_K_eV": {"P": -0.4, "S": -1.76}, "in_equilibrium_with": ["solid ZnP₂ from the Materials Project", "solid Zn₃P₂ from the Materials Project"]}, "unpaired_electrons": {"+2": 1, "+1": 0, "0": 1, "-1": 0}, "capture_of_a_carrier": {"charge_before": 0, "captures": "electron", "zero_phonon_line_eV": 2.48, "relaxation_energy_eV": 0.25, "mean_phonon_energy_meV": 33, "huang_rhys_factor": 7.5, "classical_barrier_to_nonradiative_capture_eV": 5.01, "emission_peak_if_radiative_eV": 2.24, "emission_width_at_300_K_eV": 0.28}}, "measured": ["Measured on ZnS (phase not stated): defect level above the valence band 550 meV, or 0.55 eV (for P, acceptor)."], "structure": {"cell": {"a": 3.806, "c": 6.245}, "sites": [["Zn", "2b", "1/3", "2/3", 0], ["S", "2b", "1/3", "2/3", 0.3743]], "relaxed_in": "r²SCAN", "starting_structure": "a measured one from the Crystallography Open Database"}, "ground_state": {"method": "r²SCAN", "program": "our DFT code", "energy_above_hull_meV_per_atom": 0, "magnetic_order": "none"}, "notes_on_the_results": {"notes": ["Aligned by the mean electrostatic potential, HSE06's valence-band top lies 0.46 eV below r²SCAN's, and its conduction-band bottom 0.20 eV above r²SCAN's, whose gap is 2.78 eV with the supercell's settings. Unless it is said below, a deep level stays put while those edges move, so its depth changes by that edge's shift.", "With r²SCAN, VASP also relaxed the states that are stable or nearly so in a larger supercell, of 96 atoms whose images lie 12.5 Å apart, and corrected them likewise. That changed their energies by +0.01 eV at +2, −0.02 eV at +1, +0.01 eV at 0, +0.06 eV at 0 with the hole trapped and 0.00 eV at −1. The results include those changes, while the structures, the relaxation that follows a capture and any other state's energy are the first cell's. Counting from the valence-band top, the first cell alone gave (+2/+1) at 0.14 eV; (+1/0) unsettled at 0.21 eV; (0/−1) at 0.97 eV.", "At a charge of −1, it has 4 Zn at 2.27 Å, where S had 4 Zn at 2.33 Å. At a charge of 0, with one unpaired electron and 32% of the atoms' spin on one P, it has 4 Zn at 2.28 to 2.37 Å, where S had 4 Zn at 2.33 Å. At a charge of +1, it has 1 S at 2.24 Å and 3 Zn at 2.26 to 2.32 Å, where S had 4 Zn at 2.33 Å (of which 1 Zn is now 3.54 Å away), and lies 0.8 Å off the site, and one S atom has moved 0.9 Å towards the defect's site. At a charge of +2, with one unpaired electron and 40% of the atoms' spin on one P, it has 1 S at 2.14 Å and 3 Zn at 2.35 to 2.43 Å, where S had 4 Zn at 2.33 Å (of which 1 Zn is now 3.80 Å away), and lies 0.9 Å off the site, and one S atom has moved 0.9 Å towards the defect's site.", "At a charge of +3 it or the atoms near it can rearrange, but the best such structure that was found misses being stable by 0.73 eV where it comes nearest: it has 1 S at 2.00 Å and 2 Zn at 2.28 to 2.49 Å, where S had 4 Zn at 2.33 Å (of which 2 Zn are now 2.86 to 3.84 Å away), and lies 1.0 Å off the site, and one Zn atom has moved 1.0 Å off its site.", "At a charge of 0 the defect can capture an electron from the conduction-band bottom, which frees 2.48 eV. The atoms then move, by 1.4 amu^½ Å in mass-weighted distance, and give 0.25 eV to phonons, so the emission peaks at 2.24 eV. Of that relaxation, 0.11 eV is the correction for the cell's size, mostly for the ions' polarisation beyond it. The motion and its forces are only those within the cell. By the forces that set off that motion, the phonons' mean energy is 33 meV, and so the Huang–Rhys factor is 7.5. That makes the band 0.21 eV wide at half its height in the cold, and 0.28 eV at 300 K. The two states' parabolas cross 5.0 eV up, which is the classical barrier to capture without light. Any error in HSE06's gap passes into these energies. Stiff modes rule the phonons' mean energy, so the Huang–Rhys factor is a lower bound. In our tests in GaN, this method's emission peaks were 0.15 to 0.9 eV too low.", "That near the valence-band top, and at so high a charge, (+2/+1) may not lie in the gap at all, given the error of the correction for the cell's size.", "With the Fermi level less than 1.13 eV below the conduction-band bottom its energy is below zero, so it would form until it had pushed the Fermi level back.", "The size correction reaches 1.6 eV in the first supercell, so the energy at a charge of +3 is less sure. The level (+2/+1) lies inside r²SCAN's own valence band, and would leave the gap if it moved with that edge to HSE06's. The level (+1/0) lies inside r²SCAN's own valence band, and would leave the gap if it moved with that edge to HSE06's. The charge +1 is stable by only 0.07 eV, which is within this method's error, so it may not be stable at all. Only the nearest neighbours are listed, so longer bonds may be left out. HSE06 often makes so wide a gap too narrow, by a few tenths of an eV or, in the widest, by over 2 eV, so levels may lie further from one edge or both than is given, and one just inside the true gap may be missed. The edges' error also passes into the formation energies of charged states, and of those with a shallow or localised carrier.", "Another form of this crystal is 3 meV per atom lower, so this one may be unstable to a distortion that this supercell can't hold."]}, "run_times": {"this_property": ["Our DFT code, r²SCAN single point (4 atoms, 144 k-points): 4 s on 4 vCPUs (Intel Xeon 6975P-C).", "Our DFT code, HSE06 single point (4 atoms, 144 k-points): 5 s on 16 vCPUs (AMD EPYC).", "Our DFT code, r²SCAN single point with band energies (4 atoms, 320 k-points, bands at 4 k-points): 2 s on 4 vCPUs (AMD EPYC 9R45).", "Our DFT code, r²SCAN DFPT Γ-point phonons, permittivity and Born charges with their ground state (4 atoms, 245 k-points, further k-points of its own for the field's response): 39 s on 4 vCPUs (Intel Xeon Platinum 8488C).", "pydefect, finite-size charge corrections, 36 runs: 2 to 4 s each on 4 vCPUs, summing to 90 s.", "Its runs, timed or not, include those on the perfect crystal, and any on an element, but not those behind its hull of competing phases."]}}